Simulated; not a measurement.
{"formula": "MgHg2Te3", "space_group": "Cc", "property": "point defect", "of": {"defect": "Te vacancy", "site": ["Te", "4a", 0.3723, 0.0841, 0.1258]}, "method": {"name": "r²SCAN+rVV10 supercell at one k-point, searched from several starting structures in PBEsol, corrected for its size, and set against HSE06's band edges", "program": "VASP 6.6.1, with our DFT code for the band edges and the permittivity, and pydefect 0.10.1 for the correction", "known_error": "Seven anion vacancies' levels were 0.6 eV from measured ones on average; formation energies were 0.5 eV off for Schottky and Frenkel pairs, nearly all in halides, and a like calculation of neutral oxygen vacancies was 0.8 eV off."}, "notes": ["Only the nearest neighbours are listed, so longer bonds may be left out.", "The remaining notes are on the crystal's structure and ground state.", "The ground state's two gaps alone don't show whether spin–orbit coupling has inverted the bands.", "Without spin–orbit coupling, a narrow gap in r²SCAN+rVV10 of a compound of Sb, Te, Hg or Tl can be too wide as well as too narrow.", "With spin–orbit coupling a gap in r²SCAN+rVV10 is usually too narrow, unless the bands are inverted, so it needn't be nearer the real one than the gap without."], "caution": "Some of these results are doubtful; see the notes after them.", "values": {"host_band_gap_eV": 1.05, "stable_charges": [2, 0], "further_charges_may_be_stable": true, "transition_levels": [{"charges": "+2/0", "above_valence_band_eV": 0.47, "below_conduction_band_eV": 0.59}], "formation_energy_with_fermi_level_at_valence_band_top_eV": {"+2": 0.45, "0": 1.38}, "formation_energy_with_fermi_level_in_mid_gap_eV": 1.38, "growth_for_these_energies": {"favours_the_defect": "most", "chemical_potentials_from_elements_at_0_K_eV": {"Te": -0.32}, "in_equilibrium_with": ["the phases into which the crystal would decompose, in its place", "elemental Hg", "solid HgTe from the Materials Project"]}, "opposite_growth": {"chemical_potentials_from_elements_at_0_K_eV": {"Te": -0.09}, "in_equilibrium_with": ["the phases into which the crystal would decompose, in its place", "solid MgTe from the Materials Project", "solid MgTe₂ from the Materials Project"], "adds_to_formation_energy_eV": 0.23}}, "structure": {"cell": {"a": 7.952, "b": 13.764, "c": 7.976, "beta": 109.63}, "sites": [["Mg", "4a", 0, 0.0832, 0], ["Hg", "4a", 0.0017, 0.4171, 1.0021], ["Hg", "4a", 0.0029, 0.2491, 0.504], ["Te", "4a", 0.3723, 0.0841, 0.1258], ["Te", "4a", 0.3799, 0.252, 0.6274], ["Te", "4a", 0.3798, 0.4196, 0.1303]], "relaxed_in": "r²SCAN+rVV10", "starting_structure": "a calculated one from the Open Quantum Materials Database"}, "ground_state": {"method": "r²SCAN+rVV10", "program": "our DFT code", "energy_above_hull_meV_per_atom": 13, "magnetic_order": "none"}, "notes_on_the_results": {"notes": ["Charges from +2 to 0 were calculated, in a supercell of 48 atoms whose images lie 12.2 Å apart. There, at one mean-value k-point, away from Γ, VASP relaxed ten defect structures with PBEsol, and then, with r²SCAN+rVV10, the best at each charge that the defect held. A relaxation stops, often at its first step in the second functional, once it is predicted to gain under 4 meV more in the first or 8 meV in the second, and that gain is counted. One that runs out of steps may have up to 50 meV left. The size correction (after Kumagai and Oba) uses a static permittivity taken as 15.0 to 16.0 by axis. In our DFT code's perturbation theory with r²SCAN a polar vibration is too near zero in frequency to fix the permittivity, and that vibration is taken as real and very soft. Of three sites it is on the one that is lowest at a charge of +2, by 0.02 and 0.34 eV in PBEsol. Its other charges were started only there, and on another site its levels may differ.", "Aligned by the mean electrostatic potential, HSE06's valence-band top lies 0.22 eV below r²SCAN+rVV10's, and its conduction-band bottom 0.17 eV above r²SCAN+rVV10's, whose gap is 0.66 eV with the supercell's settings. These values leave out spin–orbit coupling, which narrows the ground state's gap by 0.24 eV. Unless it is said below, a deep level stays put while those edges move, so its depth changes by that edge's shift.", "The level (+2/0) takes more than one electron at once (negative U), and there the charge +1 lies at most 0.47 eV higher (as 0 with a free hole).", "At a charge of +2, its nearest Mg (at first 2.79 Å away) moves about 0.75 Å outwards, and its 3 nearest Hg (at first 2.83 Å away) move about 0.75 Å outwards. At a charge of 0, one Hg atom nearby moves 1.8 Å towards the site, and then has 1 Mg at 2.81 Å and 1 Te at 3.42 Å.", "These energies put the crystal 13 meV per atom above its competing phases of other formulas, which is within the functional's error, so it is taken as level with them, which narrows the chemical potentials' range or fixes them.", "No run was made at a negative charge, since the search stops where PBEsol shows no level of the defect's own for more electrons, so such a state isn't ruled out."]}, "run_times": {"this_property": ["Our DFT code, r²SCAN single point, 2 runs (12 atoms): 11 s (3×3×3 k-mesh) and 1.9 min (96 k-points) on 4 vCPUs (AMD EPYC).", "Our DFT code, r²SCAN single point with band energies, 2 runs (12 atoms, 63 k-points): 37 s (bands at 5 k-points) and 87 s (bands at 84 k-points) on 4 vCPUs (Intel Xeon 6975P-C).", "Our DFT code, HSE06 single point with band energies (12 atoms, 36 k-points, bands at 1 k-point): 1.8 min on 32 vCPUs (AMD EPYC).", "Our DFT code, r²SCAN single point with band energies (12 atoms, 60 k-points, bands at 4 k-points): 30 s on 4 vCPUs (AMD EPYC).", "Our DFT code, r²SCAN DFPT Γ-point phonons, permittivity and Born charges with their ground state (12 atoms, 96 k-points, further k-points of its own for the field's response): 4.6 min on 16 vCPUs (AMD EPYC).", "pydefect, finite-size charge corrections, 8 runs: 2 to 3 s each on 4 vCPUs (AMD EPYC), summing to 19 s.", "Its runs, timed or not, include those on the perfect crystal, and any on an element, but not those behind its hull of competing phases."]}}